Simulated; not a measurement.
{"formula": "ZnS", "space_group": "R3m", "property": "surface energy and band edges", "of": {"face": "(0 1 -1 2)", "terminations": ["half a plane of Zn, with S at 0.33 Å, Zn at 0.87 Å, S at 1.20 Å and Zn at 1.52 Å beneath it as cut", "half a plane of Zn, with S at 0.54 Å, Zn at 0.87 Å and S at 1.20 Å beneath it as cut"]}, "method": {"name": "r²SCAN on a slab, with HSE06 for the band edges that are marked so", "program": "dft", "known_error": "In our tests on ten faces, ionisation energies were on average 0.4 eV off in HSE06 and 0.8 in r²SCAN, and up to 1.1 and 1.7 too low (MgO), and seven faces' affinities 0.3 and 0.4 eV off on average, and up to 0.9 and 1.2; the surface energy is untested."}, "notes": ["The band edges are the crystal's own, and leave out the face's states in the gap, which either side may hold.", "The cut leaves half of one plane on each side, and a face that ends in a whole plane can have very different values.", "The cut breaks 10.0 Zn–S (2.33 Å) bonds per nm², for the two new faces together.", "The slab's two sides differ, so its energy and stress are their means, and any pair of numbers is in the order of the terminations.", "The slab is bare and stoichiometric. A learned potential (PET-OMat) chose its cut and starting positions, from which r²SCAN relaxed it, with its middle held. A reconstruction may have been missed.", "The remaining notes are on the crystal's structure and ground state.", "The gap in r²SCAN is typically 20 to 30% too narrow, by our tests."], "caution": "Some of these results are doubtful; see the notes after them.", "structure": {"cell": {"a": 3.807, "c": 46.802}, "sites": [["Zn", "3a", 0, 0, 0], ["Zn", "3a", 0, 0, 0.1334], ["Zn", "3a", 0, 0, 0.2667], ["Zn", "3a", 0, 0, 0.4001], ["Zn", "3a", 0, 0, 0.5335], ["S", "3a", 0, 0, 0.0499], ["S", "3a", 0, 0, 0.1833], ["S", "3a", 0, 0, 0.3166], ["S", "3a", 0, 0, 0.45], ["S", "3a", 0, 0, 0.5834]], "relaxed_in": "r²SCAN", "starting_structure": "a measured one from the Crystallography Open Database", "slab": {"atoms": 120, "thickness_A": 19.6, "surface_cell": {"a": 7.61, "b": 15.75, "gamma": 90.0}}}, "values": {"mean_surface_energy_J_per_m2": 0.68, "ionisation_energy_eV": [6.53, 6.38], "electron_affinity_eV": [3.77, 3.61], "ionisation_energy_hse06_eV": [6.98, 6.82], "electron_affinity_hse06_eV": [3.56, 3.39], "filled_surface_states_above_valence_top_eV": 1.08, "mean_tensile_surface_stress_averaged_over_directions_N_per_m": 0.0, "outer_atoms_move_out_from_slab_middle_A": [{"Zn": -0.78}, {"Zn": -0.9}]}, "measured": ["Measured on ZnS (cubic, F-43m): electron affinity 3.9 eV (298 K).", "Measured on ZnS (phase not stated): electron affinity 3.8 eV.", "Measured on ZnS (phase not stated): electron affinity 3.9 eV (300 K).", "Measured on ZnS (phase not stated): ionisation energy 7.5 eV (photothreshold).", "Measured on ZnS (phase not stated): ionisation energy 7.6 eV.", "Measured on ZnS (phase not stated): ionisation energy 7.5 eV."], "ground_state": {"method": "r²SCAN", "program": "dft", "energy_above_hull_meV_per_atom": 0, "magnetic_order": "none"}, "notes_on_the_results": {"notes": ["Relaxing moves Zn atoms by up to 1.1 Å, so the values are of a face that has rearranged, and may no longer end as it was cut.", "Another cut of this face gives 0.72 J/m², as the mean of its two sides."]}, "run_times": {"this_property": ["The learned potential PET-OMat, first guess at the structure, which DFT may not use (10 atoms): 9 s on 4 vCPUs (AMD EPYC).", "The learned potential PET-OMat, screening and relaxations of candidate slabs, 4 runs (at most 128 atoms): from 87 s (1 face) to 5.5 min (14 faces) on 16 vCPUs, summing to 10 min.", "r²SCAN relaxation in a fixed cell, 8 runs (cell with vacuum): from 62 s (40 atoms, 5 k-points, 3 steps) to 43 min (120 atoms, 6 k-points, 4 steps) on 16 vCPUs, summing to 1.9 h.", "r²SCAN single point, 20 runs: from 28 s (80 atoms, 2 k-points, cell with vacuum) to 12 min (120 atoms, 6 k-points, cell with vacuum) on 16 vCPUs, summing to 84 min.", "r²SCAN single point, 6 runs: from 11 s (10 atoms, 104 k-points) to 60 s (40 atoms, 4 k-points, cell with vacuum) on 4 vCPUs (AMD EPYC), summing to 2.8 min.", "r²SCAN single point, 2 runs (120 atoms, 32 k-points, cell with vacuum): 12 to 16 min each on 32 vCPUs.", "r²SCAN single point with band energies, 4 runs (cell with vacuum): from 3.6 min (60 atoms, 12 k-points, bands at 21 k-points) to 27 min (120 atoms, 6 k-points, bands at 14 k-points) on 16 vCPUs (AMD EPYC), summing to 68 min.", "r²SCAN single point with band energies, 2 runs (10 atoms, bands at 1 k-point): 3 s (49 k-points) and 4 s (64 k-points) on 4 vCPUs (AMD EPYC).", "HSE06 single point, 5 runs: from 29 s (10 atoms, 64 k-points) to 35 min (80 atoms, 2 k-points, cell with vacuum) on 16 vCPUs (AMD EPYC), summing to 78 min.", "Together these used 110 vCPU-hours.", "These runs were for 6 cuts of its faces together."]}}